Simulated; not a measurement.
{"formula": "RbTiSn2Cl8", "space_group": "P-1", "property": "magnetic ground state among collinear orders", "method": {"name": "r²SCAN+U+rVV10 (U = 1.4 eV on Ti)", "program": "dft", "known_error": "On oxides and halides with a U in our tests, it told rightly whether a magnet has a net moment or is an antiferromagnet in 158 of 184, missed measured ordered moments by 0.3 μB on average, and gave an order to 10 of 11 that really have none. Its competing phases and elements may have used any of our builds. Put on one zero, their energies agreed within 0.13 meV per atom in nine of ten, but about one magnetic run in fifty ended in another state."}, "notes": ["The moments are spins alone, and a site's is that within a sphere whose radius is about 0.4 of its atom's shortest bond.", "The values with spin–orbit coupling rest on a further run, with no atom moved and the spins started along c. All the others leave it out.", "In our tests on five chlorides and bromides, the gap in r²SCAN with a U was up to 1.5 eV too narrow.", "A U can give moments to a compound with one d electron that really has none, as it does the metal SrVO₃, and VO₂, whose ions really pair."], "caution": "Some of these results are doubtful; see the notes after them.", "values": {"magnetic_order": "ferromagnetic", "kind_of_order_is_decided_in_this_method": false, "net_moment_μB_per_formula_unit": 1.0, "magnetisation_T": 0.035, "site_moments_μB": {"Ti": 0.81}, "with_spin_orbit": {"sizes_of_spin_moments_μB": {"Ti": 0.81}, "net_spin_moment_μB_per_formula_unit": 1.0}, "without_it_on_the_same_k_points": {"sizes_of_spin_moments_μB": {"Ti": 0.81}, "net_spin_moment_μB_per_formula_unit": 1.0}}, "structure": {"cell": {"a": 6.493, "b": 6.519, "c": 8.384, "alpha": 69.83, "beta": 86.14, "gamma": 86.1}, "sites": [["Rb", "1a", 0, 0, 0], ["Ti", "1b", 0, 0, 0.5], ["Sn", "2i", 0.48, 0.3547, 0.2689], ["Cl", "2i", 0.0814, 0.3154, 0.2322], ["Cl", "2i", 0.2009, 0.7574, 0.3927], ["Cl", "2i", 0.2996, 0.0791, 0.6275], ["Cl", "2i", 0.4645, 0.7502, 0.0057]], "relaxed_in": "r²SCAN+U+rVV10 (U = 1.4 eV on Ti)", "starting_structure": "a calculated one from the Alexandria database"}, "ground_state": {"method": "r²SCAN+U+rVV10", "program": "dft", "energy_above_hull_meV_per_atom": 29}, "notes_on_the_results": {"notes": ["The lowest orders that were compared lie within 1 meV per magnetic atom of each other, so in this method the crystal would order only below about 10 K, if at all, unless other pairs of spins couple more strongly.", "The crystal's relaxation moved far from the starting structure.", "The magnetic order is undecided, since the lowest states are too close to rank with confidence. One of them has opposed spins and no net moment, and the values are for another.", "This is the lowest state found from 13 collinear starts. With the full k-points, and relaxed only where that promised a gain, the best other state, in which the share of Ti–Ti pairs that are opposed is none at 6.49 Å, none at 6.52 Å and all at 8.38 Å, lies within 0.1 meV per Ti of it.", "The electrons with a U may settle in several states, and this is the lowest that a search found in this cell."]}}